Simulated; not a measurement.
{"formula": "CuSb2Xe4F20", "space_group": "I-4", "property": "effective masses", "method": {"name": "r²SCAN+rVV10 without spin–orbit coupling or phonons, as the bare bands' conductivity masses, averaged over each edge's carriers at 300 K", "program": "The DFT code and BoltzTraP2 26.3.1", "known_error": "We have no test on magnets or on bands as narrow as its electrons' and holes', whose masses depend strongly on the functional, and whose real carriers often hop as small polarons."}, "notes": ["A carrier's mass is the harmonic mean over directions.", "The distance to the next band is the least at one k-point, among the states within 0.1 eV of the edge.", "A density-of-states mass is that of one band with both spins which would hold as many carriers.", "The moments are held in their order, which a real crystal may have lost at 300 K. Another order, even of nearly the same energy, can halve or double a heavy mass.", "Values are capped at 50 mₑ. A heavier mass is only rough, and the interpolation's noise can make it far too light.", "Coordinates of k are in the reciprocal axes of the conventional cell.", "The remaining notes are on the crystal's structure and ground state.", "Without a U, the gap in r²SCAN+rVV10 of a compound with moments on an open d shell can be several times too narrow.", "r²SCAN+rVV10 can choose the wrong magnetic order, or give one to a crystal that really has none."], "caution": "Some of these results are doubtful; see the notes after them.", "structure": {"cell": {"a": 10.731, "c": 8.249}, "sites": [["Cu", "2a", 0, 0, 0], ["Sb", "2b", 0, 0, 0.5], ["Sb", "2c", 0, 0.5, 0.25], ["Xe", "8g", 0.1553, 0.2727, 0.8675], ["F", "4e", 0, 0, 0.2676], ["F", "4f", 0, 0.5, 0.0196], ["F", "8g", 0.0265, 0.1757, 0.0161], ["F", "8g", 0.0512, 0.1683, 0.503], ["F", "8g", 0.1176, 0.6312, 0.2558], ["F", "8g", 0.1361, 0.768, 0.7755]], "relaxed_in": "r²SCAN+rVV10", "starting_structure": "a measured one from the Crystallography Open Database"}, "values": {"electron_mass_mₑ": "over 50", "electron_masses_by_direction_mₑ": {"in the ab plane": "over 50", "along c": "over 50"}, "electron_density_of_states_mass_mₑ": 15, "effective_density_of_conduction_states_at_300_K_per_cm3": 1.5e+21, "conduction_bottom_at": "near k = (0, 0, 0.6)", "distance_to_the_next_conduction_band_of_its_spin_eV": 0.79, "distance_to_the_conduction_bottom_of_the_other_spin_eV": 0.78, "hole_mass_mₑ": 47, "hole_masses_by_direction_mₑ": {"in the ab plane": "over 50", "along c": 17}, "hole_density_of_states_mass_mₑ": 10, "effective_density_of_valence_states_at_300_K_per_cm3": 8.4e+20, "valence_top_at": "zone-boundary point k = (1, 0, 0)", "distance_to_the_next_valence_band_of_its_spin_eV": 0.89, "distance_to_the_valence_top_of_the_other_spin_eV": 0.78}, "ground_state": {"method": "r²SCAN+rVV10", "program": "dft", "energy_above_hull_meV_per_atom": 0, "magnetic_order": "ferromagnetic", "kind_of_order_is_decided_in_this_method": false}, "notes_on_the_results": {"notes": ["The conduction band comes within 0.02 eV of its bottom at the zone-boundary point k = (1, 0, 0) too.", "Electrons, whose edge lies at a point near k = (0, 0, 0.6): 500 mₑ in the ab plane and 540 along c, with a harmonic mean of 510. Their band comes within 0.02 eV of that edge at the zone-boundary point k = (1, 0, 0), where the gap counts as direct. Their density-of-states mass, that of one band with both spins which would hold as many carriers as all their valleys do, is 15.2 mₑ. At the edge's own wavevector, the next band of its spin lies 1.01 eV higher. Among the states within 0.1 eV of the edge, that vertical distance falls to about 0.79 eV. The other spin's edge lies about 0.78 eV higher.", "Holes, whose edge lies at the zone-boundary point k = (1, 0, 0): 490 mₑ in the ab plane and 16.7 along c, with a harmonic mean of 46.9. Their density-of-states mass, that of one band with both spins which would hold as many carriers as all their valleys do, is 10.4 mₑ. At the edge's own wavevector, the next band of its spin lies 0.96 eV lower. Among the states within 0.1 eV of the edge, that vertical distance falls to about 0.89 eV. The other spin's edge lies about 0.78 eV lower.", "HSE06 puts the conduction bottom in the other spin, so the electrons' masses may differ from these.", "The gap of these bands, 1.45 eV, is well under HSE06's, 4.51, but HSE06 can overstate the gaps of such compounds, so either may be the nearer.", "The remaining notes are on the crystal's structure and ground state.", "Its volume ends 7% smaller than in the measured structure from which it began. The calculation leaves out thermal and zero-point expansion.", "The magnetic order is undecided, since the lowest states are too close to rank with confidence. The spins lie 8.2 Å or more apart and hardly couple, so they would be paramagnetic at all but the lowest temperatures."]}, "run_times": {"this_property": ["r²SCAN+rVV10 single point with band energies, 5 runs (27 atoms, 6×6×6 k-mesh, spin-polarised): from 47 s (bands at 1 k-point) to 3.7 min (bands at 320 k-points) on 16 vCPUs (AMD EPYC), summing to 10 min.", "BoltzTraP2, band interpolation and Boltzmann transport (27 atoms, 2 bands, 31 irreducible k-points): 2 s on 4 vCPUs (AMD EPYC).", "Together these used 2.8 vCPU-hours."]}}